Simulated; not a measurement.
{"material": "amorphous SiO₂/largely crystalline HfO₂ with an oxide layer of Ta, at 3.6×10¹⁴ cations/cm²", "family": "thinner and thicker dipole layers between amorphous silica and largely crystalline hafnia", "design": {"dopant": "Ta", "codopant": null, "share": 50, "cations": 4}, "added_cations_1e14_per_cm2": {"Ta": 3.63}, "method": "Learned potentials made this structure. NEP89 quenched the two films, and PET-MAD relaxed them, and then, with every mass set to 25 u, melted the middle of the stack at 5000 K, held it at 3200 K for 4.5 ps, cooled it to 1400 K in 9 ps and then to 100 K, and relaxed it. r²SCAN at 500 eV (PAW, Γ point, dipole correction) then relaxed it for up to 12 steps, towards 0.12 eV/Å. Atoms tagged 0 stayed where the potentials put them, and those tagged 2 moved as one body. The undoped stacks' and crystalline oxides' values were calculated beforehand in the DFT code, with the same PAW files. A threshold shift is the vacuum step of a blank, which is the same stack with a layer of HfO₂, less this stack's. The blank's layer has as many cations as this one. What HSE06 adds to the blank is taken from a blank with eight. No cell was tested for whether bonds still join the silica to the hafnia.", "check_against_measurements": "At this dose the method failed its check. With La, Al and Y, mean shifts from the blank were 0.165 V off, where predicting no shift gives 0.166, though the three came out in the measured order. From the stack with no layer, which wasn't the check's zero, they were 0.05 V off. The measured values were interpolated or scaled from other doses, and the other elements and quantities are unchecked at this one. Measured with Ta alone, in other stacks: about +0.1 V from a cap of unknown dose (Sato et al., VLSI Symposium 2008).", "limits": "There is no silicon channel, gate metal or fixed charge, and the layer was put at the interface by hand. The potentials have no explicit long-range electrostatics. PET-MAD's energies favour large dipoles more than r²SCAN's do, so it probably exaggerates differences between layers. The slab's free faces can set its gap. The melt's height is fixed by an assumed volume for each oxide, which the added thickness mostly repeats.", "note": "This is one small glass. Its step scatters from glass to glass by 0.6 to 1.2 V, depending on the layer, so only the mean of many is a prediction. A state's shares are as the DFT code divides it among the atoms, and another division would give other shares.", "zero_of_the_shifts": "The blank only adds HfO₂ to HfO₂, which should shift nothing, yet its vacuum step lies 0.21 ± 0.05 V from that of the stack with no layer, for an unknown cause. So the zero of these shifts is unsure by about that much, and those from the blank were mostly more negative than the measured ones.", "threshold_shift_of_all_cells_V": {"mean": -0.264, "standard_error": 0.068, "cells": 128, "mean_from_the_stack_with_no_layer": -0.051}, "r2SCAN": {"vacuum_step_hafnia_less_silica_eV": -0.772, "slab_gap_eV": 3.975, "highest_filled_state_shares": {"O": 0.95, "Si": 0.0, "Hf": 0.05, "Ta": 0.0}, "lowest_empty_state_shares": {"O": 0.36, "Si": 0.02, "Hf": 0.02, "Ta": 0.6}, "threshold_shift_V": -1.219, "largest_force_left_eV_per_angstrom": 0.105, "dopants": {"Ta": {"effective_coordination_number": 4.65, "oxygen_bond_angstrom": 1.895, "share_of_its_oxygens_on_Si": 0.29, "share_of_its_oxygens_on_Hf": 0.59}}, "Si_O_Si_bridges": 45, "oxygens_on_one_Si": 6, "O_O_bonds": 0}, "structure_from_the_learned_potentials": {"cell_angstrom": [10.5, 10.5, 28.0], "elements": "O O O Si O Si O Si O O O Si Si O Si O Si O O Si O O O Si Si O O O Si Si O Si O Si O Si O Si O Si O O Si O Si O O O O Si O O O O O O O O O O Si O Si O Si O O O O O Si O Hf Hf O Hf O O O O O O Hf O Hf Hf O Hf O Hf O O O O O Hf Hf Hf O O Hf O Hf O O O O Hf Hf O O O Hf O O O Hf O O Hf O O O Hf O O O O O O Hf O Hf O O O Hf O O Hf O O Hf O O Ta O Ta O O O O Ta O O O O Ta", "tags": "11101001101000111110100100000011100101010110010010110101001111001000111022211212212212111122111211121212112121212212112221222121211121221212122111111111111111", "positions_angstrom": [[2.635, 5.493, 9.78], [3.146, 3.354, 13.278], [4.582, 0.201, 9.722], [3.048, 6.274, 8.421], [6.188, 10.153, 11.687], [3.704, 4.766, 5.956], [3.866, 1.414, 7.466], [4.374, 2.699, 12.464], [0.909, 0.337, 15.138], [5.513, 8.206, 5.341], [6.477, 7.837, 12.557], [8.765, 9.824, 6.274], [5.03, 0.634, 8.283], [2.208, 0.648, 5.517], [2.132, 9.049, 11.2], [3.994, 1.233, 11.985], [5.662, 7.18, 8.99], [7.613, 9.596, 14.614], [8.254, 1.62, 9.869], [8.962, 6.721, 6.465], [1.567, 5.352, 12.325], [8.94, 5.704, 7.745], [10.147, 10.12, 5.429], [2.52, 6.106, 11.269], [7.987, 1.631, 8.26], [7.657, 6.452, 5.494], [0.04, 3.918, 8.902], [5.44, 9.821, 7.392], [5.764, 9.775, 5.785], [8.961, 4.293, 8.541], [3.651, 9.224, 11.725], [4.633, 10.443, 11.291], [1.092, 1.629, 9.04], [3.611, 1.467, 5.866], [2.461, 5.691, 5.353], [6.993, 8.756, 11.313], [8.666, 0.412, 7.464], [8.48, 2.871, 10.881], [1.766, 6.825, 7.6], [0.941, 0.014, 9.005], [6.324, 6.992, 7.539], [8.191, 4.233, 9.977], [1.72, 3.773, 12.641], [6.371, 1.542, 8.333], [6.106, 6.777, 5.933], [9.368, 0.207, 12.789], [8.414, 3.063, 7.611], [5.112, 5.533, 5.53], [2.149, 9.848, 9.816], [1.471, 6.856, 5.991], [6.422, 8.302, 9.865], [10.124, 10.215, 9.921], [4.819, 0.511, 5.189], [0.706, 3.527, 13.902], [8.879, 8.308, 6.87], [4.851, 3.681, 11.246], [3.632, 4.993, 7.576], [3.628, 3.132, 5.543], [1.849, 7.506, 10.981], [10.058, 2.718, 11.163], [9.827, 9.879, 11.501], [5.743, 5.832, 9.925], [1.202, 9.896, 5.936], [1.726, 8.403, 5.456], [5.272, 5.256, 11.362], [1.096, 9.805, 7.54], [4.09, 7.516, 8.619], [7.354, 10.024, 5.457], [7.758, 2.966, 12.278], [1.863, 3.151, 11.106], [0.685, 2.879, 9.996], [10.402, 6.494, 5.723], [4.169, 9.41, 22.377], [9.426, 9.405, 22.389], [5.316, 0.657, 22.811], [3.048, 9.334, 18.698], [6.82, 9.444, 17.344], [0.389, 2.405, 20.992], [0.028, 8.031, 14.873], [5.641, 5.909, 20.992], [5.312, 4.16, 22.806], [4.399, 9.604, 14.244], [4.165, 5.906, 22.376], [8.172, 2.405, 20.806], [8.396, 9.467, 18.573], [1.507, 0.657, 21.274], [4.255, 0.59, 18.92], [2.934, 6.041, 18.609], [2.135, 6.499, 16.882], [8.545, 5.88, 18.762], [0.392, 9.407, 20.994], [8.167, 5.908, 20.805], [4.284, 7.708, 18.887], [1.676, 0.624, 19.12], [7.159, 2.444, 17.19], [1.502, 7.656, 21.27], [5.712, 0.729, 17.546], [2.999, 2.292, 18.668], [7.119, 7.664, 19.163], [2.876, 0.662, 22.749], [9.761, 9.798, 14.611], [0.069, 7.651, 22.804], [5.798, 7.557, 17.552], [5.311, 7.657, 22.807], [2.169, 4.149, 19.019], [2.344, 1.616, 16.877], [8.13, 0.657, 22.767], [3.251, 0.029, 15.642], [4.166, 2.406, 22.379], [4.308, 9.422, 17.003], [2.914, 5.903, 20.787], [9.553, 9.736, 16.729], [1.503, 4.155, 21.272], [2.92, 9.418, 20.789], [5.567, 2.523, 13.537], [5.647, 9.41, 20.997], [0.543, 0.637, 17.239], [8.534, 3.912, 14.685], [2.872, 4.158, 22.745], [9.424, 2.402, 22.388], [0.387, 5.904, 20.988], [1.732, 7.684, 19.181], [8.126, 7.658, 22.762], [6.757, 4.158, 21.288], [0.068, 4.154, 22.806], [6.038, 4.288, 15.436], [2.919, 2.405, 20.788], [7.095, 0.696, 19.18], [2.872, 7.659, 22.739], [1.747, 9.364, 17.066], [0.512, 7.579, 16.74], [10.272, 5.505, 16.269], [9.421, 5.903, 22.388], [6.339, 5.256, 12.616], [8.126, 4.156, 22.762], [8.176, 9.415, 20.806], [8.513, 2.467, 18.71], [0.073, 0.654, 22.809], [6.99, 4.166, 19.147], [6.761, 0.658, 21.291], [10.078, 2.479, 16.724], [5.646, 2.407, 20.998], [6.756, 7.658, 21.289], [9.531, 4.185, 18.78], [4.74, 5.587, 17.686], [6.055, 4.194, 17.345], [4.744, 2.952, 17.964], [6.055, 8.71, 14.211], [4.759, 1.203, 15.878], [7.225, 5.887, 17.263], [5.833, 7.44, 15.498], [4.02, 6.149, 11.883], [6.846, 3.86, 13.755], [9.561, 7.58, 18.24], [0.838, 9.471, 12.081], [9.572, 0.726, 18.728], [8.599, 8.788, 11.301], [10.184, 3.876, 15.473]]}, "structure_after_r2SCAN": {"cell_angstrom": [10.5, 10.5, 28.0], "elements": "O O O Si O Si O Si O O O Si Si O Si O Si O O Si O O O Si Si O O O Si Si O Si O Si O Si O Si O Si O O Si O Si O O O O Si O O O O O O O O O O Si O Si O Si O O O O O Si O Hf Hf O Hf O O O O O O Hf O Hf Hf O Hf O Hf O O O O O Hf Hf Hf O O Hf O Hf O O O O Hf Hf O O O Hf O O O Hf O O Hf O O O Hf O O O O O O Hf O Hf O O O Hf O O Hf O O Hf O O Ta O Ta O O O O Ta O O O O Ta", "tags": "11101001101000111110100100000011100101010110010010110101001111001000111022211212212212111122111211121212112121212212112221222121211121221212122111111111111111", "positions_angstrom": [[2.639, 5.513, 9.783], [3.188, 3.405, 13.243], [4.601, 0.207, 9.732], [3.048, 6.274, 8.421], [6.211, 10.192, 11.695], [3.704, 4.766, 5.956], [3.866, 1.414, 7.466], [4.433, 2.772, 12.441], [1.077, 0.539, 15.052], [5.513, 8.206, 5.341], [6.534, 7.88, 12.535], [8.765, 9.824, 6.274], [5.03, 0.634, 8.283], [2.208, 0.648, 5.517], [2.146, 9.084, 11.206], [4.043, 1.305, 11.974], [5.667, 7.212, 8.984], [7.76, 9.724, 14.521], [8.256, 1.613, 9.868], [8.962, 6.721, 6.465], [1.591, 5.358, 12.289], [8.94, 5.704, 7.745], [10.147, 10.12, 5.429], [2.55, 6.137, 11.266], [7.987, 1.631, 8.26], [7.657, 6.452, 5.494], [0.04, 3.918, 8.902], [5.44, 9.821, 7.392], [5.764, 9.775, 5.785], [8.961, 4.293, 8.541], [3.65, 9.289, 11.756], [4.65, 10.487, 11.312], [1.136, 1.644, 9.001], [3.611, 1.467, 5.866], [2.461, 5.691, 5.353], [7.016, 8.8, 11.288], [8.666, 0.412, 7.464], [8.511, 2.862, 10.878], [1.766, 6.825, 7.6], [0.975, 0.031, 8.991], [6.324, 6.992, 7.539], [8.204, 4.224, 9.979], [1.758, 3.78, 12.593], [6.371, 1.542, 8.333], [6.106, 6.777, 5.933], [9.421, 0.349, 12.708], [8.414, 3.063, 7.611], [5.112, 5.533, 5.53], [2.173, 9.854, 9.805], [1.471, 6.856, 5.991], [6.424, 8.35, 9.845], [10.151, 10.252, 9.886], [4.819, 0.511, 5.189], [0.735, 3.51, 13.825], [8.879, 8.308, 6.87], [4.877, 3.736, 11.202], [3.632, 4.993, 7.576], [3.628, 3.132, 5.543], [1.881, 7.539, 11.002], [10.092, 2.697, 11.13], [9.843, 9.948, 11.464], [5.78, 5.87, 9.909], [1.202, 9.896, 5.936], [1.726, 8.403, 5.456], [5.312, 5.302, 11.344], [1.096, 9.805, 7.54], [4.09, 7.516, 8.619], [7.354, 10.024, 5.457], [7.815, 2.98, 12.284], [1.898, 3.151, 11.067], [0.712, 2.878, 9.969], [10.402, 6.494, 5.723], [4.459, 9.616, 22.301], [9.716, 9.611, 22.313], [5.606, 0.863, 22.735], [3.251, 9.548, 18.614], [6.987, 9.62, 17.291], [0.679, 2.611, 20.917], [0.222, 8.24, 14.824], [5.931, 6.115, 20.916], [5.602, 4.366, 22.73], [4.584, 9.847, 14.158], [4.455, 6.112, 22.301], [8.462, 2.611, 20.73], [8.602, 9.68, 18.477], [1.797, 0.863, 21.199], [4.478, 0.8, 18.875], [3.182, 6.237, 18.536], [2.383, 6.657, 16.8], [8.786, 6.079, 18.676], [0.682, 9.613, 20.918], [8.457, 6.114, 20.73], [4.525, 7.935, 18.774], [1.917, 0.822, 19.04], [7.383, 2.647, 17.107], [1.791, 7.862, 21.195], [5.904, 0.93, 17.484], [3.217, 2.496, 18.595], [7.393, 7.848, 19.086], [3.165, 0.868, 22.674], [9.937, 9.99, 14.552], [0.359, 7.857, 22.728], [6.049, 7.704, 17.496], [5.601, 7.863, 22.732], [2.414, 4.354, 18.962], [2.522, 1.843, 16.801], [8.42, 0.863, 22.692], [3.453, 0.303, 15.552], [4.456, 2.612, 22.303], [4.45, 9.721, 16.918], [3.204, 6.109, 20.712], [9.662, 10.024, 16.626], [1.793, 4.361, 21.196], [3.21, 9.624, 20.713], [5.619, 2.639, 13.515], [5.937, 9.616, 20.922], [0.739, 0.824, 17.168], [8.624, 4.068, 14.66], [3.162, 4.364, 22.669], [9.713, 2.608, 22.313], [0.676, 6.11, 20.913], [1.986, 7.878, 19.102], [8.416, 7.864, 22.686], [7.047, 4.364, 21.212], [0.358, 4.36, 22.731], [6.127, 4.449, 15.383], [3.209, 2.611, 20.712], [7.341, 0.905, 19.081], [3.162, 7.865, 22.664], [1.89, 9.544, 17.004], [0.766, 7.73, 16.653], [10.505, 5.662, 16.122], [9.711, 6.109, 22.312], [6.414, 5.307, 12.558], [8.415, 4.362, 22.686], [8.465, 9.621, 20.731], [8.765, 2.659, 18.624], [0.363, 0.86, 22.733], [7.249, 4.364, 19.071], [7.051, 0.864, 21.216], [10.218, 2.657, 16.701], [5.936, 2.613, 20.922], [7.046, 7.864, 21.213], [9.775, 4.392, 18.695], [4.982, 5.764, 17.666], [6.284, 4.366, 17.286], [4.976, 3.133, 17.929], [6.191, 8.874, 14.146], [4.971, 1.455, 15.816], [7.456, 6.06, 17.166], [5.932, 7.639, 15.46], [4.055, 6.184, 11.868], [6.93, 3.948, 13.729], [9.801, 7.776, 18.114], [0.84, 9.514, 12.063], [9.821, 0.909, 18.695], [8.617, 8.863, 11.271], [10.299, 4.014, 15.399]]}, "run_times": ["melt and quench of 2 cells with the learned potential PET-MAD, 64 runs (158 atoms): 1,997 to 5,531 s each on 4 vCPUs (AMD EPYC, Intel Xeon).", "r²SCAN relaxation, 128 runs (158 atoms): 118 to 1,079 s each on 16 vCPUs (AMD EPYC, Intel Xeon).", "HSE06 single point, 4 runs (158 atoms): 459 to 984 s each on 16 vCPUs (AMD EPYC, Intel Xeon)."]}